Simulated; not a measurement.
{"formula": "NbCoIrZn", "space_group": "F-43m", "property": "magnetic ground state among collinear orders", "method": {"name": "r²SCAN", "program": "dft", "known_error": "On metals of V to Ni other than oxides and halides in our tests, it told rightly whether a magnet has a net moment or is an antiferromagnet in 82 of 96, made strong magnets' net moments 14% too large on average, and gave moments to 13 of 22 that have no magnetic order. Its competing phases and elements may have used any of our builds. Put on one zero, their energies agreed within 0.13 meV per atom in nine of ten, but about one magnetic run in fifty ended in another state."}, "notes": ["The moments are spins alone, and a site's is that within a sphere whose radius is about 0.4 of its atom's shortest bond.", "The values with spin–orbit coupling rest on a further run, with no atom moved and the spins started along c. All the others leave it out.", "Plain r²SCAN's moments in the antiferromagnetic metals that we tested were about right where the measured ones are large, but 1 to 2 μB too high where those are about 2 μB or less. Plain r²SCAN also gives moments, small or large, to many metals that have no magnetic order."], "caution": "Some of these results are doubtful; see the notes after them.", "structure": {"cell": {"a": 6.098}, "sites": [["Nb", "4a", 0, 0, 0], ["Co", "4c", 0.25, 0.25, 0.25], ["Ir", "4d", 0.75, 0.75, 0.75], ["Zn", "4b", 0.5, 0.5, 0.5]], "relaxed_in": "r²SCAN", "starting_structure": "a calculated one from the Alexandria database"}, "values": {"magnetic_order": "antiferromagnetic", "kind_of_order_is_decided_in_this_method": true, "net_moment_μB_per_formula_unit": 0.0, "site_moments_μB": {"Co": [1.59, -1.59], "Ir": [0.11, -0.11]}, "with_spin_orbit": {"sizes_of_spin_moments_μB": {"Co": 1.59}}, "without_it_on_the_same_k_points": {"sizes_of_spin_moments_μB": {"Co": 1.59}}, "list_of_orders": [{"order": "the ground state's order (spins opposed in 2/3 of the Co–Co pairs at 4.31 Å and none at 6.09 Å)", "energy_meV_per_magnetic_atom": -61}, {"order": "spins opposed in 2/3 of the Co–Co pairs at 4.31 Å and 1/3 at 6.09 Å", "energy_meV_per_magnetic_atom": -1.1}, {"order": "parallel spins", "energy_meV_per_magnetic_atom": 0}, {"order": "spins opposed in half of the Co–Co pairs at 4.31 Å and all at 6.09 Å", "energy_meV_per_magnetic_atom": 174}]}, "ground_state": {"method": "r²SCAN", "program": "dft", "energy_above_hull_meV_per_atom": 0}, "notes_on_the_results": {"notes": ["By their coarse meshes of k-points, the list's energies can be several meV off.", "The crystal's relaxation moved far from the starting structure.", "The crystal's relaxation began in space group I-4m2 with 4 atoms in the primitive cell, and ended within 0.03 Å of the higher symmetry of space group F-43m.", "Spins are opposed in 2/3 of the Co–Co pairs at 4.31 Å and in none at 6.09 Å. The spins form alternating (010) layers, 3.1 Å apart.", "This is the lowest state found from nine collinear starts. The list's distances and energies, per Co, are from rougher runs with fewer k-points, on the structure relaxed from parallel spins. With the two compared states relaxed and with the full k-points, this state lies 59 meV per Co below parallel spins. The list leaves out the state without moments, which lies at +432."]}}